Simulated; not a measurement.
{"formula": "C7H10N2O", "space_group": "Pca2_1", "property": "band gap", "method": {"name": "HSE06, without phonons or spin–orbit coupling, but for the values that name the coupling", "program": "dft", "known_error": ""}, "notes": ["Coordinates of k are in the reciprocal axes of the conventional cell."], "structure": {"cell": {"a": 8.688, "b": 8.95, "c": 8.445}, "sites": [["C", "4a", -0.0024, 0.114, 0], ["C", "4a", 0.0591, 0.5679, 0.0982], ["C", "4a", 0.0865, 0.0354, 0.8933], ["C", "4a", 0.1283, 0.3346, 0.9565], ["C", "4a", 0.1447, 0.7102, 0.1408], ["C", "4a", 0.2045, 0.1129, 0.8156], ["C", "4a", 0.2257, 0.2622, 0.8461], ["H", "4a", 0.0544, 0.4037, 0.5492], ["H", "4a", 0.0375, 0.5029, 0.2056], ["H", "4a", 0.0953, 0.9409, 0.5632], ["H", "4a", 0.0649, 0.9184, 0.87], ["H", "4a", 0.0676, 0.7838, 0.2066], ["H", "4a", 0.1315, 0.6859, 0.6643], ["H", "4a", 0.1786, 0.7675, 0.0317], ["H", "4a", 0.206, 0.5419, 0.9037], ["H", "4a", 0.1845, 0.3252, 0.2874], ["H", "4a", 0.221, 0.0562, 0.2317], ["O", "4a", 0.2228, 0.6823, 0.735], ["N", "4a", 0.016, 0.2599, 0.0328], ["N", "4a", 0.1511, 0.4811, 0.9889]], "relaxed_in": "r²SCAN+rVV10", "starting_structure": "a measured one from the Crystallography Open Database"}, "values": {"band_gap_eV": 3.96, "gap_type": "direct", "valence_top_at": "zone-boundary point k = (0, 0.5, 0)", "conduction_bottom_at": "zone-boundary point k = (0, 0.5, 0)", "least_direct_gap_eV": 3.96, "band_gap_with_spin_orbit_eV": 3.96}, "ground_state": {"method": "r²SCAN+rVV10", "program": "dft", "energy_above_hull_meV_per_atom": 163, "band_gap_eV": 3.12, "magnetic_order": "none"}, "notes_on_the_results": {"notes": ["Spin–orbit coupling doesn't change the gap in r²SCAN on this structure, and so is taken not to change HSE06's."]}, "run_times": {"this_property": ["HSE06 single point with band energies (80 atoms, 3×3×3 k-mesh, bands at 7 k-points): 45 s on 32 vCPUs (Intel Xeon).", "r²SCAN single point, 2 runs (80 atoms): 9 s (3×3×3 k-mesh) and 21 s (54 k-points) on 16 vCPUs.", "r²SCAN single point with band energies, 3 runs (80 atoms, 3×3×3 k-mesh): from 17 s (bands at 10 k-points) to 37 s (bands at 43 k-points) on 16 vCPUs (AMD EPYC), summing to 76 s.", "r²SCAN+SOC single point with band energies (80 atoms, 3×3×3 k-mesh, with a search for the band edges over many further k-points): 3.0 min on 16 vCPUs (AMD EPYC).", "Together these used 1.7 vCPU-hours.", "Of these, the runs added for a study of the band edges with spin–orbit coupling (methods run: r²SCAN, r²SCAN+SOC) used 77 vCPU-minutes.", "A calculation may also rest on runs that weren't added for it."]}}